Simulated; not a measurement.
{"material": "amorphous GeO₂", "nominal_atomic_percent": {"Ge": 33.33, "O": 66.67}, "how_its_cells_were_made": "The learned potential PET-MAD-S 1.6 cooled 6 melts of about 99 atoms (starting temperature 3300 to 3700 K) at 73 to 82 K/ps, with its pressure corrected to DFT's, to 45% of their starting temperature, and then to 300 K in a few ps. VASP, in r²SCAN+rVV10 without spin, then relaxed each glass's atoms and volume at 0 K. Springs kept the hot anions from pairing. So fast a quench leaves more disorder than a real glass has, and the composition may really crystallise or unmix.", "cells": 6, "density": {"method": "The volume that VASP's r²SCAN+rVV10 gave after the learned potential's quench.", "known_error": "It was 4% from the measured density (root mean square) in 45 oxide glasses and dense films.", "g_per_cm3": 3.7}, "thermal_conductivity": {"method": "Calculated by the harmonic theory of Allen and Feldman, in r²SCAN+rVV10 without spin, by our plane-wave PAW DFT code. That relaxed each cell's atoms again at its volume, to 0.003 eV/Å, and found its force constants by perturbation theory, at 500 eV and Γ. They were interpolated to 4×4×4 wavevectors, with the long-ranged forces of the Born charges. A mode's diffusivity sums its couplings to the others by the heat flux, and we gave that sum's delta function a Gaussian's standard deviation of 1.1 meV, which is four spacings of the lower half of the modes. The modes have Bose–Einstein statistics, and the structure is frozen at every temperature. Anharmonicity, the long free paths of sound waves, any electrons' heat and a film's interfaces are left out.", "known_error": "It usually reads low, and it failed its check on films. For about 55 bulk oxide glasses at room temperature, it gave a median 0.8 of the measured value, and 0.65 to 1.1 for eight in ten. About a quarter of those were measured as diffusivities, which we multiplied by our own heat capacities. For 19 oxide and nitride films the median was 0.8 too, but that range was 0.5 to 1.6, and it predicted the changes between one laboratory's films no better than assuming none. In–Zn and In–Ga–Zn oxides read 0.45 to 0.75, and no oxide of Hf or Zr could be checked. Other temperatures are nearly unchecked, and the cold values can be much lower still, as Si₃N₄'s was at 100 K.", "numerical_tests": "In tests on three to fourteen oxide cells each, other k-points, a higher cutoff or HSE06 moved the value at 300 K by under 2%. Twice the atoms moved Al₂O₃'s by 2%, and SiO₂'s by −1 ± 8%. VASP's force constants, with our own sum, agreed within 3% in two cells.", "cautions": ["Some of these results are doubtful; see the notes after them."], "at_300_k_w_per_m_k": 0.565, "its_standard_error_over_the_cells": 0.01, "by_cell_at_300_k_w_per_m_k": {"1": 0.612, "2": 0.547, "3": 0.589, "4": 0.553, "5": 0.526, "6": 0.563}, "thermal_diffusivity_at_300_k_mm2_per_s": 0.305, "by_temperature_w_per_m_k": {"100 K": 0.36, "150 K": 0.45, "200 K": 0.504, "250 K": 0.539, "300 K": 0.565, "400 K": 0.6, "500 K": 0.621, "600 K": 0.634}, "notes_on_the_results": {"cautions": ["In cell 2, some interpolated modes away from Γ are imaginary, and are left out."]}}, "minimum_thermal_conductivity": {"method": "Cahill and Pohl's formula, for comparison, with the speeds of sound from Voigt's averages of VASP's r²SCAN+rVV10 elastic constants. For those a learned potential proposed how the ions follow a strain.", "known_error": "For about 75 oxides and nitrides, the value at 300 K was a median 1.0 times the measured one, and 0.7 to 1.6 for eight in ten. Such cells' Young's moduli average about a fifth under the measured ones, so the speeds are probably a tenth low.", "longitudinal_and_transverse_speeds_km_per_s": [3.73, 2.23], "at_300_k_w_per_m_k": 0.69, "at_high_temperature_w_per_m_k": 0.73}, "thermodynamics": {"method": "Our harmonic sums over the same r²SCAN+rVV10 modes of our DFT code, at constant volume.", "known_error": "They weren't checked against measurements. They leave out anharmonicity, expansion, the glass transition and the configurational entropy.", "heat_capacity_j_per_g_k": {"100 K": 0.223, "150 K": 0.319, "200 K": 0.393, "250 K": 0.453, "300 K": 0.501, "400 K": 0.568, "500 K": 0.61, "600 K": 0.637}, "vibrational_entropy_at_300_k_j_per_k_and_mole_of_atoms": 19.5, "zero_point_energy_mev_per_atom": 79.1}, "vibrations": {"method": "Our sums over the same harmonic r²SCAN+rVV10 modes and Allen–Feldman diffusivities of our DFT code, with the cells pooled. A participation ratio is 1 where all atoms share a mode's energy equally.", "known_error": "They weren't checked against measurements. In four cells of various glasses, VASP's wavenumbers agreed within about 5 cm⁻¹ (root mean square). So small a cell describes the lowest band poorly, and overstates a localised mode's participation ratio.", "columns": ["per cent of the modes", "their mean diffusivity in mm²/s", "per cent of the conductivity at 300 K", "their mean participation ratio at Γ", "per cent of the infrared intensity at Γ, by the Born charges of every cell"], "by_wavenumber_per_cm": {"0 to 100": [10.8, 0.605, 30.3, 0.44, 0.2], "100 to 200": [17.3, 0.415, 32.1, 0.46, 2.4], "200 to 300": [18.2, 0.309, 23.5, 0.45, 9.6], "300 to 400": [9.8, 0.169, 6.3, 0.37, 4.6], "400 to 500": [5.4, 0.049, 0.8, 0.14, 3.5], "500 to 600": [11.4, 0.09, 2.8, 0.2, 9.5], "600 to 700": [5.0, 0.058, 0.7, 0.11, 5.7], "700 to 800": [2.7, 0.044, 0.2, 0.05, 12.0], "800 to 900": [10.1, 0.144, 2.0, 0.18, 41.8], "900 to 1000": [8.4, 0.141, 1.3, 0.14, 9.1], "1000 to 1100": [0.9, 0.045, 0.0, 0.03, 1.4]}}, "dielectric_response": {"method": "Perturbation theory in r²SCAN+rVV10 by our DFT code, on a shifted 2×2×2 mesh, with the ions' part from the harmonic modes at Γ. One soft mode can dominate that part in a cell, so these are medians over every cell.", "known_error": "These weren't themselves checked against measurements. In 356 oxide cells both constants were a median 2% above those of a method in VASP, whose static constant erred by about 25% against measured oxides. That one was 1.6 to 1.8 times too high for five of nine films with much La or Zr, and only 0.4 to 0.6 of the four highest measured constants, those of Nb₂O₅, SrTa₂O₆, LaLuO₃ and a bismuth borate.", "electronic_dielectric_constant": 2.64, "static_dielectric_constant": 5.57, "mean_born_charges_e": {"Ge": 3.28, "O": -1.64}}, "run_times": ["r²SCAN+rVV10 relaxation, perturbation theory with a field and Allen–Feldman sums in our DFT code, 6 runs (99 atoms): 549 to 698 s each on 16 vCPUs (AMD EPYC)."]}